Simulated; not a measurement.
{"material": "amorphous P₅Se₇₀Te₂₅", "nominal_atomic_percent": {"P": 5.0, "Se": 70.0, "Te": 25.0}, "how_its_cells_were_made": "A learned potential (a NEP) cooled 6 melts of about 100 atoms (starting temperature 1200 K) at 0.7 K/ps, under 0.3 GPa, and another, PET-MAD, annealed them. VASP, in r²SCAN+rVV10 without spin, then relaxed each glass's atoms and volume at 0 K. The melts were cooled under a load, which was chosen to bring six trial glasses near their measured densities. So fast a quench leaves more disorder than a real glass has, and the composition may really crystallise or unmix.", "cell": "Number 3 of 6. One cell's values scatter about the glass's.", "atoms_in_the_cell": {"P": 4, "Se": 69, "Te": 25}, "structure": {"method": "A learned potential's quench, last relaxed in r²SCAN+rVV10 by our DFT code.", "cubic_cell_side_angstrom": 14.659, "positions_angstrom": {"P": [[9.92, 12.51, 13.39], [6.45, 2.61, 2.98], [9.71, 12.44, 4.86], [3.26, 12.97, 7.03]], "Se": [[3.17, 11.08, 5.68], [13.5, 0.96, 5.17], [10.91, 4.4, 9.76], [11.47, 8.42, 4.99], [9.81, 14.59, 4.57], [11.44, 11.66, 6.2], [13.11, 12.66, 2.78], [1.69, 4.14, 2.04], [12.07, 7.16, 3.11], [7.41, 2.69, 4.97], [10.79, 4.4, 4.51], [1.16, 3.15, 7.71], [11.5, 13.45, 7.76], [6.33, 5.55, 11.42], [12.26, 5.14, 11.61], [4.12, 1.73, 10.87], [5.12, 9.91, 8.91], [6.79, 10.3, 5.24], [13.99, 10.49, 3.29], [4.38, 14.44, 3.15], [6.54, 9.97, 10.78], [6.08, 4.23, 7.98], [3.77, 10.4, 14.16], [11.77, 0.8, 10.55], [9.45, 8.69, 9.2], [9.27, 5.34, 13.89], [9.73, 11.19, 3.11], [6.11, 6.35, 3.53], [11.74, 11.5, 14.34], [4.86, 2.02, 13.05], [13.32, 8.34, 10.54], [13.82, 12.13, 11.25], [0.67, 10.4, 11.54], [7.29, 1.5, 1.35], [1.98, 0.62, 11.22], [7.98, 1.15, 8.12], [4.22, 7.17, 2.39], [11.82, 7.4, 12.08], [2.86, 7.01, 9.04], [0.29, 8.62, 6.92], [9.17, 8.01, 5.4], [8.11, 11.42, 14.31], [1.9, 12.07, 8.61], [6.78, 4.63, 2.06], [8.95, 6.93, 0.95], [2.83, 11.64, 11.9], [5.13, 13.24, 8.11], [6.93, 0.71, 12.98], [10.12, 0.0, 13.65], [5.07, 8.58, 12.08], [4.87, 13.57, 1.01], [3.19, 6.05, 13.07], [6.54, 8.06, 13.86], [8.53, 6.33, 11.88], [13.39, 12.9, 13.42], [4.22, 2.13, 3.0], [13.37, 2.13, 11.62], [10.1, 2.33, 1.93], [1.4, 2.53, 0.37], [12.5, 2.65, 13.74], [4.99, 7.67, 8.25], [12.13, 3.31, 2.89], [2.26, 13.72, 12.9], [6.46, 13.66, 11.45], [7.91, 12.05, 6.29], [4.94, 11.29, 4.16], [2.56, 0.16, 6.15], [9.87, 11.69, 11.38], [6.73, 3.56, 10.18]], "Te": [[8.41, 13.7, 9.8], [10.47, 14.49, 1.84], [6.21, 0.62, 6.33], [13.85, 1.29, 0.78], [12.84, 5.75, 7.13], [9.7, 2.38, 10.67], [11.07, 8.33, 1.11], [0.04, 11.2, 7.02], [7.25, 12.43, 1.82], [5.49, 9.17, 1.31], [0.22, 9.89, 1.0], [2.8, 5.7, 5.28], [0.93, 3.66, 5.2], [0.29, 14.2, 3.59], [2.45, 11.74, 1.24], [3.19, 5.09, 10.71], [0.7, 6.57, 1.42], [13.82, 14.45, 7.41], [11.31, 3.41, 6.79], [11.76, 9.56, 8.78], [1.47, 8.02, 4.69], [14.58, 5.03, 9.03], [4.3, 2.5, 7.34], [9.08, 6.72, 7.57], [0.65, 6.35, 13.39]]}}, "density": {"method": "The volume that VASP's r²SCAN+rVV10 gave after the learned potential's quench.", "known_error": "It was about 4% under the measured density in 32 chalcogenide glasses and films.", "g_per_cm3": 4.62}, "thermal_conductivity": {"method": "Calculated by the harmonic theory of Allen and Feldman, in r²SCAN+rVV10 without spin, by our plane-wave PAW DFT code. That relaxed the cell's atoms again at its volume, to 0.003 eV/Å, and found its force constants by perturbation theory, at 300 eV and Γ. They were interpolated to 4×4×4 wavevectors, with the long-ranged forces of the Born charges. A mode's diffusivity sums its couplings to the others by the heat flux, and we gave that sum's delta function a Gaussian's standard deviation of 0.32 meV, which is four spacings of the lower half of the modes. The modes have Bose–Einstein statistics, and the structure is frozen at every temperature. Anharmonicity, the long free paths of sound waves, any electrons' heat and a film's interfaces are left out.", "known_error": "It usually reads low, and it failed its check on changes. For about 35 chalcogenide glasses and films at room temperature, it gave a median of about 0.75 of the measured value, and 0.6 to 1.15 for eight in ten. Most bulk selenides read about 0.7, as did Ge₂Sb₂Te₅, the best-measured film, while one laboratory's films and two Te-rich glasses mostly read high. It followed the changes among bulk Ge–Ga–Se glasses, but among like tellurides it did worse than assuming none. Other temperatures are unchecked, and many such glasses soften or crystallise below 600 K.", "at_300_k_w_per_m_k": 0.139, "along_x_y_and_z_at_300_k_w_per_m_k": [0.136, 0.139, 0.142], "by_temperature_w_per_m_k": {"100 K": 0.131, "150 K": 0.135, "200 K": 0.137, "250 K": 0.138, "300 K": 0.139, "400 K": 0.139, "500 K": 0.14, "600 K": 0.14}}, "dielectric_response": {"method": "Perturbation theory in r²SCAN+rVV10 by our DFT code, on one shifted k-point, with the ions' part from the harmonic modes at Γ. One soft mode can dominate that part in a cell.", "known_error": "These weren't checked against measurements, and defect levels in a quenched cell's gap can inflate them. In 99 chalcogenide cells the electronic constant was a median 6% above that of a method in VASP, and the static one 9%.", "electronic_dielectric_constant": 9.98, "static_dielectric_constant": 18.4, "mean_born_charges_e": {"P": 2.36, "Se": -0.4, "Te": 0.73}}, "run_times": ["r²SCAN+rVV10 relaxation, perturbation theory with a field and Allen–Feldman sums in our DFT code (98 atoms): 1,053 s on 16 vCPUs (AMD EPYC)."]}